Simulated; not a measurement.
{"formula": "MgPd7As2Te2", "space_group": "I4/mmm", "property": "plasma frequency and Fermi velocity", "method": {"name": "r²SCAN", "program": "The DFT code and BoltzTraP2 26.3.1", "known_error": "In our tests on 28 metals, its plasma frequencies missed the measured ones by 13% in the median and were mostly too high, most of all in the magnets Fe and FeSn, at 1.7 and 2.6 times the measured."}, "notes": ["BoltzTraP2 interpolated the bands from 245 irreducible k-points. The sums over the Fermi surface are at 300 K, without spin–orbit coupling. The plasma frequency is Drude's, unscreened. All electrons are taken to have one mean free path λ, which isn't calculated. Correlations that make electrons heavier are left out."], "values": {"plasma_frequency_eV": 4.01, "rms_fermi_velocity_1e5_m_per_s": 5.14, "resistivity_times_mean_free_path_1e-16_ohm_m2": 17.2, "lowest_plasma_frequency_eV": 2.9, "highest_plasma_frequency_eV": 4.47, "resistivity_times_mean_free_path_along_best_axis_1e-16_ohm_m2": 14.5, "resistivity_times_mean_free_path_along_worst_axis_1e-16_ohm_m2": 27.5}, "structure": {"cell": {"a": 3.946, "c": 29.353}, "sites": [["Mg", "2a", 0, 0, 0], ["Pd", "2b", 0, 0, 0.5], ["Pd", "4e", 0, 0, 0.2997], ["Pd", "8g", 0, 0.5, 0.0685], ["As", "4e", 0, 0, 0.3828], ["Te", "4e", 0, 0, 0.2076]], "relaxed_in": "r²SCAN", "starting_structure": "a calculated one from the Alexandria database"}, "ground_state": {"method": "r²SCAN", "program": "dft", "energy_above_hull_meV_per_atom": 74, "magnetic_order": "none"}, "notes_on_the_results": {"notes": ["The plasma frequency is 4.47 eV in the ab plane and 2.90 along c, with a root mean square of 4.01. On their own k-mesh, these sums have 0.44 states per eV and atom at the Fermi level.", "The resistivity times λ is 14.5 × 10⁻¹⁶ Ω m² in the ab plane and 27.5 along c, with a harmonic mean of 17.2."]}, "run_times": {"this_property": ["r²SCAN single point with band energies (12 atoms, 200 k-points, bands at 45 k-points): 17 s on 4 vCPUs (AMD EPYC).", "r²SCAN single point with band energies, 4 runs (12 atoms, 200 k-points): from 12 s (bands at 119 k-points) to 45 s (bands at 320 k-points) on 16 vCPUs, summing to 97 s.", "BoltzTraP2, band interpolation and Boltzmann transport, 3 runs (12 atoms, 8 bands): from 5 s (45 irreducible k-points) to 5 s (245 irreducible k-points) on 4 vCPUs (AMD EPYC), summing to 15 s.", "Together these used 28 vCPU-minutes."]}}